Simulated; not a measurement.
{"formula": "Ni4GaGe3", "space_group": "Cm", "property": "optical response and colour of a metal", "method": {"name": "r²SCAN", "program": "dft", "known_error": "In our tests on 21 metals, its reflectance near 633 nm missed the measured one by 4 percentage points in the median, but by 19 to 28 in copper, TiN and AuAl₂, and in an earlier test by 38 in VN."}, "notes": ["The spectrum is that of independent particles, without local fields or spin–orbit coupling. The free electrons' damping isn't calculated, but taken as 0.1 eV. The transitions between bands are smeared by 0.1 eV, and their lifetimes, which would smooth peaks and dips, are left out.", "A reflectance is a flat surface's at normal incidence, and the colour is that of its mirror reflection in daylight. They and ε are means over polarisations. The film is free-standing and has that mean ε, and the sunlight is AM1.5G. The sphere is far smaller than the wavelength, and a value for a range is a mean over photon energy.", "The lowest plasmon is taken as the first energy at which ε₁ rises through zero with an ε₂ under 2, or under 5 if that zero is sharp. The strongest peak of energy loss can lie far higher. Over 8 eV ε₁ often grazes zero, so the plasmon can be many eV wide, and another zero could have counted. Its energy hasn't been tested against measurement."], "caution": "The crystal's structure or ground state is in some doubt; see the notes after the results.", "values": {"unscreened_plasma_energy_of_free_electrons_eV": 4.97, "least_unscreened_plasma_energy_over_polarisations_eV": 3.74, "polarisation_of_plasmon_and_onset": "in the direction in which the crystal conducts best", "lowest_plasmon_eV": 17.88, "interband_onset_eV": null, "reflectance_percent": {"450 nm": 44, "550 nm": 51, "633 nm": 54, "650 nm": 54}, "permittivity_at_633_nm": {"ε1": -0.94, "ε2": 18}, "interband_ε2": {"0.5 eV": 61, "0.75 eV": 29, "1 eV": 21, "1.25 eV": 21, "1.5 eV": 19, "2 eV": 17, "3 eV": 12, "5 eV": 13}, "plasmonic_quality_−ε1/ε2_at_633_nm": 0.05, "colour_CIELAB": {"L*": 77, "a*": 1, "b*": 7, "C*": 7}, "sunlight_absorbed_by_an_opaque_piece_percent": 42, "daylight_through_a_10_nm_film_percent": 29, "width_of_hyperbolic_range_eV": 0.0, "absorption_of_a_small_sphere_in_water_um2_per_um3": {"400 to 700 nm": 17, "700 to 1350 nm": 5.9}, "mean_interband_ε2_from_800_to_2500_nm": 27}, "structure": {"cell": {"a": 11.599, "b": 3.822, "c": 4.865, "beta": 101.68}, "sites": [["Ni", "2a", 0, 0, 0], ["Ni", "2a", -0.0001, 0, 0.5012], ["Ni", "2a", 0.2036, 0, 0.8308], ["Ni", "2a", 0.7912, 0, 0.1696], ["Ga", "2a", 0.4253, 0, 0.206], ["Ge", "2a", 0.1851, 0, 0.3267], ["Ge", "2a", 0.5682, 0, 0.792], ["Ge", "2a", 0.8138, 0, 0.6768]], "relaxed_in": "r²SCAN", "starting_structure": "a calculated one from the Alexandria database"}, "ground_state": {"method": "r²SCAN", "program": "dft", "energy_above_hull_meV_per_atom": 26, "magnetic_order": "none"}, "notes_on_the_results": {"notes": ["The free electrons' plasma energy is 4.97 eV (6.4 along b, 4.3 at 4° from c and 3.7 nearly perpendicular to the bc plane). The plasmon is given for light polarised in the direction in which the crystal conducts best. That polarisation's ε₁ first rises through zero at 2.98 eV, but with an ε₂ of 9.8 that is too damped to count as a plasmon. The lowest zero that is sharp, or has little loss, is the plasmon at 17.88 eV.", "Up to 8 eV, the mean ε₂ of the transitions between bands has a local peak of 15 at 4.6 eV. For light polarised in the direction in which the crystal conducts best, the ε₂ of the transitions between bands is already over 1 at 0.3 eV, the lowest energy that is looked at, so no onset is given. A clear window, in which it stays under 1 just above the plasmon, is looked for only where the plasmon lies under 5 eV.", "At 633 nm, by axis, ε is −6.7 + 16i along b, 0.20 + 22i nearly perpendicular to the bc plane and 3.6 + 17i at 5° from c. Depending on the polarisation, the reflectance runs from 48 to 60%, a contrast of 12 points.", "The absorption of a small sphere of it in water has no strong, clear peak between 0.5 and 5 eV, but rises to 40 μm² per μm³ by 5 eV. The sphere's plasmon needs ε₁ near −3.5 and a small ε₂.", "From 0.87 eV to 2.98 eV, ε₁ is negative for one polarisation and positive for another. But to count as hyperbolic it has to be larger in size than ε₂ in both, and no such range is 0.05 eV wide. Within that stretch it comes nearest at 1.04 eV, where ε is −38 + 21i along b and 8.2 + 29i nearly perpendicular to the bc plane.", "The remaining notes are on the crystal's structure and ground state.", "Another structure of this formula, one from the Materials Project in space group Pmc2_1, lies 5 meV per atom below the crystal."]}, "run_times": {"this_property": ["r²SCAN single point with independent-particle optics (8 atoms, 588 k-points, 294-point k-mesh for the optics, 119 bands, k·p interpolation between the k-points): 1.8 min on 4 vCPUs (AMD EPYC)."]}}